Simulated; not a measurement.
{"formula": "RhGe", "space_group": "Pnma", "property": "electron–phonon coupling and superconductivity", "method": {"name": "Harmonic phonons and their coupling to the electrons by linear response in r²SCAN, without spin–orbit coupling, and then the isotropic Eliashberg equations, with an assumed μ* of 0.13, the conventional value (arXiv:cond-mat/9604124), which we take at the phonons' root mean square energy", "program": "dft", "known_error": "In our tests on 39 superconductors it gave 0.3 to 5.5 times the measured transition temperature, and typically 1.3 times, on 20 its λ was typically 1.5 times the value inferred from experiment, and a few metals that hardly superconduct, or don't, got transitions of up to 12 K."}, "notes": ["The mesh of phonons stands for a supercell 11 Å wide. The electrons' smearing of 0.4 eV, with which the phonons were calculated, can hide a weak charge-density wave. For the sums over the Fermi surface, the phonons and their coupling were interpolated onto a much denser mesh.", "Our own script gets the gap at 0 K, which is Δ and not 2Δ, from the isotropic transition by Mitrović's fit, the coherence length from that gap, and the penetration depth from λ and the plasma energy, as means over directions for a crystal without defects."], "structure": {"cell": {"a": 5.654, "b": 3.334, "c": 6.412}, "sites": [["Rh", "4c", 0.0043, 0.25, 0.204], ["Ge", "4c", 0.1925, 0.25, 0.5664]], "relaxed_in": "r²SCAN", "starting_structure": "a measured one from the Crystallography Open Database"}, "values": {"electron_phonon_coupling_lambda": 0.63, "lambda_by_the_element_that_moves": {"Rh": 0.39, "Ge": 0.24}, "three_lowest_branches_share_of_lambda_percent": 53, "most_strongly_coupled_share_of_the_zone_that_gives_half_of_lambda_percent": 37, "superconducting_temperature_K": 2.1, "superconducting_temperature_at_other_mu_star_K": {"0.10": 3.1, "0.16": 1.4}, "superconducting_temperature_anisotropic_K": 2.6, "superconducting_temperature_by_mcmillans_formula_K": 2.5, "superconducting_temperature_by_allen_and_dynes_formula_K": 2.6, "superconducting_gap_meV": 0.33, "gap_spread_percent": 69, "london_penetration_depth_nm": 60, "coherence_length_nm": 180, "sommerfeld_coefficient_with_phonon_enhancement_mJ_per_K2_per_mol_of_formula_units": 3.5, "states_of_both_spins_at_fermi_level_per_eV_per_atom": 0.45, "plasma_energy_eV": 4.2, "root_mean_square_fermi_speed_1e6_m_per_s": 0.47, "coupling_weighted_logarithmic_mean_phonon_energy_meV": 11, "coupling_weighted_root_mean_square_phonon_energy_meV": 16, "lambda_times_mean_square_phonon_energy_meV2": 150, "phonon_energy_below_which_half_of_lambda_lies_meV": 10, "highest_phonon_energy_meV": 32}, "measured": ["The measured superconducting critical temperature is 0.96 K (quoted by Hirai et al., arXiv:1803.07238, 2018).", "The measured Sommerfeld coefficient is 3.55 mJ/K² per mole of formula units, below 6 K, from the heat capacity, on a polycrystal (Hirai et al., arXiv:1803.07238, 2018).", "A measured coefficient includes the enhancement of the electrons' mass by phonons and by spin fluctuations.", "Measured: Sommerfeld coefficient 1.77 mJ/(K² mol of atoms) (below 6 K, from the heat capacity, on a polycrystal).", "Measured: superconducting temperature 0.96 K (B31 (MnP type))."], "ground_state": {"method": "r²SCAN", "program": "dft", "energy_above_hull_meV_per_atom": 0, "magnetic_order": "none"}, "notes_on_the_results": {"notes": ["The anisotropic transition temperature is from equations that let the gap vary over the Fermi surface, and follow the density of states away from the Fermi level. At a quarter of that temperature, the middle 90% of the states at the Fermi level have gaps of 0.22 to 0.47 meV, a spread of 69% of their mean.", "With an eighth of the points on the mesh for the Fermi surface, λ comes out 5% higher, and the transition 0.4 K higher. The full mesh's density of states is within 3% of the converged one. The phonons' own mesh wasn't refined. At q = (0, 0.5, 0), q = (0, 0.5, 0.5), q = (0.5, 0, 0) and q = (0.5, 0, 0.5) in the reciprocal axes of the cell that is given, where a distortion would double the primitive cell, the phonons are merely interpolated, so an instability there could be missed."]}, "run_times": {"this_property": ["r²SCAN single point, 2 runs (8 atoms): 4 s (72 k-points) and 17 s (756 k-points) on 4 vCPUs (Intel Xeon 6975P-C).", "r²SCAN relaxation (8 atoms, 320 k-points, 2 steps): 7 s on 16 vCPUs (Intel Xeon).", "r²SCAN DFPT electron–phonon coupling with its ground state, Boltzmann resistivity and Eliashberg equations (8 atoms, 324 k-points, 12-point q-mesh, 6,144-point fine k- and q-mesh): 84 min on 60 vCPUs (Intel Xeon).", "Together these used 85 vCPU-hours."]}}